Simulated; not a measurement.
{"formula": "MgP4", "space_group": "P2_1/c", "property": "surface energy and band edges", "of": {"face": "(0 0 1)", "terminations": ["half a plane of P, with Mg at 0.74 Å beneath it as cut", "half a plane of P, with 2 P at 1.13 Å beneath it as cut"]}, "method": {"name": "r²SCAN on a slab, with HSE06 for the band edges that are marked so", "program": "dft", "known_error": "In our tests on ten faces, ionisation energies were on average 0.4 eV off in HSE06 and 0.8 in r²SCAN, and up to 1.1 and 1.7 too low (MgO), and seven faces' affinities 0.3 and 0.4 eV off on average, and up to 0.9 and 1.2; the surface energy is untested."}, "notes": ["The band edges given are the crystal's own.", "Broken P–P bonds may be left dangling, and a face that rebonds can have a far lower energy and other band edges.", "The surface stress is rough: in our test on one face of a metal, it went from 0.8 to 1.9 N/m with the mesh and the thickness.", "The cut leaves half of one plane on each side, and a face that ends in a whole plane can have very different values.", "The cut breaks 9.5 Mg–P (2.62 to 2.88 Å) and 5.7 P–P (2.18 to 2.26 Å) bonds per nm², for the two new faces together.", "The slab's two sides differ, so its energy and stress are their means, and any pair of numbers is in the order of the terminations.", "The slab is bare and stoichiometric. A learned potential (PET-OMat) chose its cut and starting positions, from which r²SCAN relaxed it, with its middle held. A reconstruction may have been missed."], "caution": "Some of these results are doubtful; see the notes after them.", "values": {"mean_surface_energy_J_per_m2": 1.06, "ionisation_energy_eV": [4.75, 5.51], "electron_affinity_eV": [3.98, 4.74], "ionisation_energy_hse06_eV": [4.98, 5.68], "electron_affinity_hse06_eV": [3.78, 4.48], "work_function_eV": [4.67, 5.43], "mean_tensile_surface_stress_averaged_over_directions_N_per_m": 0.2, "outer_atoms_move_out_from_slab_middle_A": [{"P": -0.06}, {"P": -0.79}]}, "structure": {"cell": {"a": 5.176, "b": 5.104, "c": 7.56, "beta": 98.76}, "sites": [["Mg", "2a", 0, 0, 0], ["P", "4e", 0.2536, 0.206, 0.7536], ["P", "4e", 0.3975, 0.6086, 0.0994]], "relaxed_in": "r²SCAN", "starting_structure": "a measured one from the Crystallography Open Database", "slab": {"atoms": 60, "thickness_A": 22.4, "surface_cell": {"a": 7.27, "b": 7.27, "gamma": 89.2}}}, "ground_state": {"method": "r²SCAN", "program": "dft", "energy_above_hull_meV_per_atom": 0, "magnetic_order": "none"}, "notes_on_the_results": {"notes": ["Relaxing forms new P–P bonds of 2.16 Å in place of severed ones.", "The slab has no gap, because its faces have states of their own or charge passes between them. Moments or a larger reconstruction could open a gap and lower the energy.", "HSE06 was run on a mesh that is coarse for a slab with no gap, so its band edges are less sure.", "Another cut of this face gives 0.94 J/m², as the mean of its two sides.", "Another cut of this face gives 1.06 J/m².", "The remaining notes are on the crystal's structure and ground state.", "At its size, the gap in r²SCAN is typically 20 to 40% too narrow, by our tests, and can be under half the real one."]}, "run_times": {"this_property": ["The learned potential PET-OMat, first guess at the structure, which DFT may not use (10 atoms): 8 s on 4 vCPUs (AMD EPYC).", "The learned potential PET-OMat, screening and relaxations of candidate slabs, 3 runs (at most 128 atoms): from 59 s (1 face) to 5.0 min (12 faces) on 16 vCPUs, summing to 7.3 min.", "r²SCAN relaxation in a fixed cell, 11 runs (cell with vacuum): from 20 s (20 atoms, 25 k-points, 8 steps) to 90 s (60 atoms, 25 k-points, 7 steps) on 16 vCPUs, summing to 7.9 min.", "r²SCAN single point, 20 runs: from 4 s (20 atoms, 80 k-points) to 4.6 min (60 atoms, 64 k-points, cell with vacuum) on 16 vCPUs, summing to 15 min.", "r²SCAN single point, 6 runs: from 11 s (10 atoms, 168 k-points) to 36 s (30 atoms, 12 k-points, cell with vacuum) on 4 vCPUs (AMD EPYC), summing to 2.3 min.", "r²SCAN single point with band energies, 4 runs (cell with vacuum): from 50 s (30 atoms, 36 k-points, bands at 38 k-points) to 64 s (40 atoms, 24 k-points, bands at 29 k-points) on 16 vCPUs (AMD EPYC), summing to 3.8 min.", "r²SCAN single point with band energies, 2 runs (10 atoms, bands at 1 k-point): 7 s (90 k-points) and 8 s (96 k-points) on 4 vCPUs (AMD EPYC).", "HSE06 single point with band energies (10 atoms, 90 k-points, bands at 1 k-point): 19 s on 16 vCPUs (AMD EPYC).", "HSE06 single point, 5 runs (cell with vacuum): from 3.8 min (20 atoms, 16 k-points) to 24 min (40 atoms, 8 k-points) on 16 vCPUs (AMD EPYC), summing to 57 min.", "Together these used 25 vCPU-hours.", "These runs were for 5 cuts of its faces together."]}}